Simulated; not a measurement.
{"formula": "Y3Co2Zn4", "space_group": "C2/m", "property": "relaxed structure and formation energy", "method": {"name": "r²SCAN", "program": "dft", "known_error": "On magnetic metals in our tests, it missed measured formation enthalpies by 0.08 eV per atom and volumes by 2% on average. Its competing phases and elements may have used any of our builds. Put on one zero, their energies agreed within 0.13 meV per atom in nine of ten, but about one magnetic run in fifty ended in another state."}, "notes": ["A learned potential took the relaxation's first steps, and DFT finished it. No distortion of lower symmetry was looked for, except any that an order of spins or orbitals brings, so the crystal may be unstable against one.", "The hull is built from a list of measured and predicted phases of these elements, in the same method. Most of those were relaxed by a learned potential and then loosely by DFT, which in a few left the potential's cell as it was.", "In our tests the cohesive energies of 22 transition metals missed by 0.4 eV per atom on average, and a compound carries its elements' errors in proportion.", "The states at the Fermi level are averaged over about 0.1 eV.", "A label such as Y1 counts that element's sites, in the structure's order.", "The formation energy is relative to hcp Y (ferromagnetic in r²SCAN, unlike the real metal; the moments lower that metal by about 40 meV per Y atom), ferromagnetic fcc Co (lower in r²SCAN than its usual form) and hcp Zn.", "Our list of phases has no other structure of this formula, so none was compared.", "r²SCAN puts the magnetic metals Cr, Fe and Co too low in energy beside many of their compounds, so one that has been made can seem unstable, most of all where that element is among its competing phases. In our tests, the formation energies of CoSb, Co₂P, Zr₂Co, HfCo₂, FeGe, FeSi and Cr₃Si lay about 0.1 to 0.2 eV per atom above measured ones, but those of Pt's alloys with Cr or Fe (CrPt₃, FePt, FePt₃ and Fe₃Pt) lay about as far below.", "r²SCAN can give a metal moments that are too large, or that the real one lacks, and can choose the wrong order."], "values": {"formation_energy_eV_per_atom": -0.233, "energy_above_hull_meV_per_atom": 116, "cohesive_energy_eV_per_atom": 3.31, "band_gap_eV": 0.0, "states_at_fermi_level_per_eV_per_atom": 0.49, "unenhanced_sommerfeld_coefficient_mJ_per_K2_per_mol_of_atoms": 1.17, "density_g_per_cm3": 6.18, "volume_Å3_per_atom": 19.27, "magnetic_order": "antiferromagnetic", "kind_of_order_is_decided_in_this_method": true, "net_moment_μB_per_formula_unit": 0.0, "dimensions_of_bonding": 3, "is_polar": false, "nearest_neighbours_Å": {"Co–Zn": 2.45, "Zn–Zn": 2.48, "Y–Co": 3.0}, "neighbours": {"Y1": "4 Co at 3.00 Å, 8 Zn (4 at 3.01, 2 at 3.07 and 2 at 3.20 Å) and 2 Y at 3.61 Å", "Y2": "4 Co (2 at 3.00, 1 at 3.06 and 1 at 3.26 Å), 8 Zn at 3.04 to 3.21 Å and 1 Y at 3.61 Å", "Co": "3 Zn (2 at 2.45 and 1 at 2.48 Å) and 6 Y (4 at 3.00, 1 at 3.06 and 1 at 3.26 Å)", "Zn1": "2 Co at 2.45 Å, 1 Zn at 2.53 Å and 6 Y at 3.04 to 3.10 Å", "Zn2": "2 Zn at 2.48 Å, 1 Co at 2.48 Å and 6 Y at 3.01 to 3.21 Å"}, "lowest_mixture_of_other_formulas": [{"formula": "YZn2", "space_group": "Imma", "share_of_atoms": 0.583, "formation_energy_eV_per_atom": -0.453, "structure_is_by_analogy": true}, {"formula": "Y3Co8", "space_group": "Im-3m", "share_of_atoms": 0.306, "formation_energy_eV_per_atom": -0.14, "structure_is_by_analogy": true}, {"formula": "YZn", "space_group": "Pm-3m", "share_of_atoms": 0.111, "formation_energy_eV_per_atom": -0.385, "structure_is_from": "the Materials Project"}], "energy_above_that_mixture_meV_per_atom": 116}, "structure": {"cell": {"a": 10.603, "b": 4.167, "c": 8.398, "beta": 110.76}, "sites": [["Y", "2a", 0, 0, 0], ["Y", "4i", 0.3235, 0, 0.3421], ["Co", "4i", 0.3931, 0, 0.7283], ["Zn", "4i", 0.0495, 0, 0.3832], ["Zn", "4i", 0.2838, 0, 0.9454]], "relaxed_in": "r²SCAN", "before_relaxation": {"source": "a calculated one from the Alexandria database", "space_group": "C2/m", "cell": {"a": 10.749, "b": 4.172, "c": 8.341, "beta": 113.94}, "sites": [["Y", "2a", 0, 0, 0], ["Y", "4i", 0.3151, 0, 0.3574], ["Co", "4i", 0.3996, 0, 0.7373], ["Zn", "4i", 0.032, 0, 0.3662], ["Zn", "4i", 0.2834, 0, 0.9417]]}}, "run_times": {"relaxation_and_ground_state": ["The learned potential PET-OMat, first guess at the structure, which DFT may not use (9 atoms): 7 s on 4 vCPUs (Intel Xeon).", "r²SCAN single point, 2 runs (9 atoms): 22 s (72 k-points, spin-polarised) and 23 s (240 k-points, light settings) on 4 vCPUs (Intel Xeon).", "r²SCAN single point, 17 runs (spin-polarised): from 8 s (18 atoms, 120 k-points, light settings) to 65 s (18 atoms, 144 k-points, light settings) on 16 vCPUs, summing to 8.8 min.", "r²SCAN relaxation, 4 runs (spin-polarised): from 21 s (9 atoms, 240 k-points, 5 steps) to 79 s (18 atoms, 120 k-points, 9 steps) on 16 vCPUs, summing to 3.9 min.", "r²SCAN single point with band energies (9 atoms, 576 k-points, bands at 369 k-points, spin-polarised): 2.9 min on 16 vCPUs (Intel Xeon).", "Together these used 4.2 vCPU-hours."]}}